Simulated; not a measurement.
{"formula": "GeO2", "space_group": "Pna2_1", "property": "spin–orbit splittings at the band edges", "method": {"name": "r²SCAN with spin–orbit coupling", "program": "dft", "known_error": "In our tests on 11 semiconductors with no atom heavier than tellurium, r²SCAN's split-off energies were typically 5% under the measured ones (in Carrier and Wei, arXiv:cond-mat/0403409), while its gaps are usually too narrow, and its spin splittings have had only one test against measurement (Sakano et al., arXiv:1205.3005)."}, "notes": ["The bands, and so the gap, were made self-consistent with spin–orbit coupling, with no atom moved.", "Coordinates of k are in the reciprocal axes of the conventional cell.", "The remaining notes are on the crystal's structure and ground state.", "The gap in r²SCAN is typically 20 to 30% too narrow, by our tests."], "structure": {"cell": {"a": 5.147, "b": 7.116, "c": 5.051}, "sites": [["Ge", "4a", 0.0668, 0.1247, 0], ["O", "4a", 0.0287, 0.08, 0.3379], ["O", "4a", 0.1111, 0.674, 0.4196]], "relaxed_in": "r²SCAN", "starting_structure": "a calculated one from the Alexandria database"}, "values": {"r²SCAN_gap_without_the_coupling_eV": 4.41, "r²SCAN_gap_with_the_coupling_eV": 4.41, "valence_top_at": "zone-boundary point k = (0, 0.5, 0.5)", "conduction_bottom_at": "Γ", "valence_spin_splitting_meV": 0, "conduction_spin_splitting_meV": 0, "conduction_spin_splitting_coefficient_α_eV_Å": "under 0.05"}, "measured": ["Measured on GeO2 (amorphous): optical gap 5.6 eV (absorption edge, fused glass).", "Measured on GeO2 (rutile, P42/mnm): optical gap 5.35 eV (direct-allowed transition)."], "ground_state": {"method": "r²SCAN", "program": "dft", "energy_above_hull_meV_per_atom": 73, "magnetic_order": "none"}, "notes_on_the_results": {"notes": ["Without the coupling, neither edge is a threefold level that lies clear of the other bands, so no split-off energy is given.", "Spins at the valence edge: the band's two branches lie within 1 meV of each other. At the zone-boundary point k = (0, 0.5, 0.5) the level is fourfold, or nearly, so no one linear coefficient describes it.", "Spins at the conduction edge: the band's two branches lie within 1 meV of each other. Near Γ they have no splitting that is linear in k, or one with a coefficient under 0.05 eV Å.", "The remaining notes are on the crystal's structure and ground state.", "The crystal lies 73 meV per atom above another structure of this formula, one from the Materials Project in space group P4_2/mnm."]}, "run_times": {"this_property": ["r²SCAN+SOC single point with band energies (12 atoms, 72 k-points, with a search for the band edges over many further k-points): 36 s on 16 vCPUs (AMD EPYC)."]}}